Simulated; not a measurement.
{"formula": "YWO4", "space_group": "Cmmm", "property": "altermagnetism and spin splitting", "method": {"name": "r²SCAN+U (U = 3 eV on W)", "program": "dft", "known_error": "Its classing of a given order agreed with a second analysis for all 137 antiferromagnets in our tests, so it is as sure as the calculated order and structure."}, "notes": ["These values belong to the calculated collinear order, which may well not be the real one, and another order would have others.", "The values leave out spin–orbit coupling.", "The remaining notes are on the crystal's structure and ground state.", "The gap in r²SCAN+U may be too narrow, but a U on Mo or W can also open a gap in a crystal that is really a metal.", "The magnetic orders were compared without spin–orbit coupling, which is strong on W, and can change which is lowest.", "r²SCAN+U can choose the wrong magnetic order, or give one to a crystal that really has none.", "A U can give moments to a compound with one d electron that really has none, as it does the metal SrVO₃, and VO₂, whose ions really pair."], "caution": "The crystal's structure or ground state is in some doubt; see the notes after the results.", "values": {"is_altermagnet": false, "largest_spin_moment_within_a_sphere_μB": 0.44}, "structure": {"cell": {"a": 6.79, "b": 6.983, "c": 3.308}, "sites": [["Y", "2a", 0, 0, 0], ["W", "2c", 0.5, 0, 0.5], ["O", "4h", 0.2215, 0, 0.5], ["O", "4i", 0, 0.3241, 0]], "relaxed_in": "r²SCAN+U (U = 3 eV on W)", "starting_structure": "a calculated one from the Alexandria database"}, "ground_state": {"method": "r²SCAN+U", "program": "dft", "energy_above_hull_meV_per_atom": 74, "magnetic_order": "antiferromagnetic"}, "notes_on_the_results": {"notes": ["In the calculated order, spins are parallel out to 3.31 Å, and opposed in half of the W–W pairs at 4.87 Å and in half at 5.89 Å. The real crystal's pattern can be another.", "It isn't an altermagnet, since a translation takes one spin's atoms to the other's, which makes the two spins' bands the same at every k-point. None of the orders that were searched is one.", "The remaining notes are on the crystal's structure and ground state.", "One compound that might be among its lowest competing phases, W₈O₂₁ (from the Materials Project, space group Pbam, with 116 atoms in its primitive cell), went uncalculated, so the energy above the hull may be too low.", "Another structure of this formula, one built by analogy in space group P2/c, lies 70 meV per atom below the crystal.", "A U works against bonds between atoms of Mo or W, and favours moments in their place: in our tests with r²SCAN, it removed the pairs of MoO₂'s measured structure, and took the real La₂Mo₂O₇ from 9 to 67 meV per atom above the hull. Here such atoms have moments and lie near enough to bond, so those moments, the structure and any gap may be false, and the crystal may seem more stable than it is."]}}